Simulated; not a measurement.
{"formula": "In2MoO4(TeO3)2", "space_group": "P2_1/c", "property": "point defect", "of": {"defect": "O vacancy", "site": ["O", "4e", 0.393, 0.5825, 0.9989]}, "method": {"name": "r²SCAN+rVV10 supercell at one k-point, searched from several starting structures in PBEsol, corrected for its size, and set against HSE06's band edges", "program": "VASP 6.6.1, with our DFT code for the band edges and the permittivity, and pydefect 0.10.1 for the correction", "known_error": "Seven anion vacancies' levels were 0.6 eV from measured ones on average; formation energies were 0.5 eV off for Schottky and Frenkel pairs, nearly all in halides, and a like calculation of neutral oxygen vacancies was 0.8 eV off."}, "notes": ["Only the nearest neighbours are listed, so longer bonds may be left out. In such a compound of Mo, HSE06's gap may be too wide as well as too narrow, and the levels' depths err with it. The edges' error also passes into the formation energies of charged states, and of those with a shallow or localised carrier.", "The remaining notes are on the crystal's structure and ground state.", "In a wide-gap oxide of Ti, V, Nb, Ta, Mo or W, the gap in r²SCAN+rVV10 is typically 0 to 15% below the measured edge of absorption, by our tests."], "caution": "Some of these results are doubtful; see the notes after them.", "structure": {"cell": {"a": 11.97, "b": 5.342, "c": 16.881, "beta": 131.83}, "sites": [["In", "4e", 0.0312, 0.2079, 0.1863], ["In", "4e", 0.1811, 0.7408, 0.1252], ["Mo", "4e", 0.3304, 0.7303, 0.3924], ["Te", "4e", 0.1879, 0.1945, 0.4657], ["Te", "4e", 0.3923, 0.2346, 0.7649], ["O", "4e", 0.0163, 0.1044, 0.9153], ["O", "4e", 0.0824, 0.0486, 0.3256], ["O", "4e", 0.1023, 0.5926, 0.9791], ["O", "4e", 0.189, 0.5306, 0.3732], ["O", "4e", 0.2067, 0.0759, 0.7186], ["O", "4e", 0.2549, 0.5686, 0.779], ["O", "4e", 0.2757, 0.0848, 0.134], ["O", "4e", 0.393, 0.5825, 0.9989], ["O", "4e", 0.3973, 0.5571, 0.2021], ["O", "4e", 0.48, 0.5783, 0.418]], "relaxed_in": "r²SCAN+rVV10", "starting_structure": "a measured one from the Crystallography Open Database"}, "values": {"host_band_gap_eV": 3.92, "stable_charges": [2, 1, 0], "further_charges_may_be_stable": true, "transition_levels": [{"charges": "+2/+1", "above_valence_band_eV": 1.95, "below_conduction_band_eV": 1.97}, {"charges": "+1/0", "above_valence_band_eV": null, "below_conduction_band_eV": null}], "formation_energy_with_fermi_level_at_valence_band_top_eV": {"+2": -2.99, "+1": -1.04, "0": null}, "formation_energy_with_fermi_level_in_mid_gap_eV": 0.92, "growth_for_these_energies": {"favours_the_defect": "most", "chemical_potentials_from_elements_at_0_K_eV": {"O": -1.82}, "in_equilibrium_with": ["elemental Te", "solid Mo₄O₁₁ from OQMD", "solid In₂O₃ from the Materials Project"]}, "opposite_growth": {"chemical_potentials_from_elements_at_0_K_eV": {"O": -1.39}, "in_equilibrium_with": ["solid In₂TeO₆ from the Materials Project", "solid MoO₃ from the Materials Project", "solid MoTe₂O₇ from the Materials Project"], "adds_to_formation_energy_eV": 0.42}, "unpaired_electrons": {"+2": 0, "+1": 1}}, "ground_state": {"method": "r²SCAN+rVV10", "program": "our DFT code", "energy_above_hull_meV_per_atom": 0, "magnetic_order": "none"}, "notes_on_the_results": {"notes": ["Charges from +2 to 0 were calculated, in a supercell of 120 atoms whose images lie 10.7 Å apart. There, at one mean-value k-point, away from Γ, VASP relaxed seven defect structures with PBEsol, and then, with r²SCAN+rVV10, the best at each charge that the defect held. A relaxation stops, often at its first step in the second functional, once it is predicted to gain under 4 meV more in the first or 8 meV in the second, and that gain is counted. One that runs out of steps may have up to 50 meV left. The size correction (after Kumagai and Oba) uses a static permittivity of 11.9 to 19.5 by axis. Of three sites it is on the one that is lowest at a charge of +2, by 0.08 and 0.37 eV in PBEsol. Its other charges were started only there, and on another site its levels may differ. Of the ten sites that O has, only three were calculated.", "Aligned by the mean electrostatic potential, HSE06's valence-band top lies 0.54 eV below r²SCAN+rVV10's, and its conduction-band bottom 0.32 eV above r²SCAN+rVV10's, whose gap is 3.06 eV with the supercell's settings. These values leave out spin–orbit coupling, which hardly changes the ground state's gap. Unless it is said below, a deep level stays put while those edges move, so its depth changes by that edge's shift.", "The level (+1/0) isn't given: a further electron may well be held like the one before it, but this method can't show how deeply. It isn't known whether the defect can turn negative.", "At a charge of +2, its nearest Mo (at first 1.73 Å away) moves about 0.65 Å outwards. At a charge of +1, with one unpaired electron and 79% of the atoms' spin on two Mo, one O atom nearby moves 1.3 Å, to lie between two empty sites, and then has 2 Mo at 1.89 Å.", "At a charge of 0 it or the atoms near it can rearrange, but the best such structure that was found misses being stable by 0.12 eV where it comes nearest: its nearest Mo (at first 1.73 Å away) moves about 0.15 Å inwards.", "At a charge of +2 the defect can capture an electron from the conduction-band bottom, which frees 1.97 eV. Its luminescence isn't settled, since with the atoms held the charge of +1 didn't stay on the defect, so these numbers are only for information. The atoms then move, by 13.8 amu^½ Å in mass-weighted distance, and give 1.61 eV to phonons, so the emission peaks at 0.36 eV. Of that relaxation, 0.14 eV is the correction for the cell's size, mostly for the ions' polarisation beyond it. The motion and its forces are only those within the cell. By the forces that set off that motion, the phonons' mean energy is 17 meV, and so the Huang–Rhys factor is 95. That makes the band 0.39 eV wide at half its height in the cold, and 0.69 eV at 300 K. The two states' parabolas cross 0.02 eV up, which is the classical barrier to capture without light. Any error in HSE06's gap passes into these energies.", "These further numbers aren't settled. By r²SCAN+rVV10's own states, at +2, +1 and 0, (+1/0) lies 0.05 eV inside the conduction band.", "These numbers aren't settled, and are only for information. With the Fermi level at the valence-band top, the formation energy came out at 2.81 eV or less at a charge of 0. A bound isn't a run's energy, but that of the next charge with a weakly bound carrier added.", "O₂ is taken as no richer than at 1000 K and 1 bar, and all else is at 0 K. With the Fermi level less than 1.49 eV above the valence-band top its energy is below zero, so it would form until it had pushed the Fermi level back."]}, "run_times": {"this_property": ["Our DFT code, r²SCAN single point, 2 runs (60 atoms): 42 s (60 k-points) and 2.1 min (12 k-points) on 16 vCPUs (Intel Xeon).", "Our DFT code, r²SCAN single point with band energies, 4 runs (60 atoms): from 67 s (12 k-points, bands at 37 k-points) to 91 s (12 k-points, bands at 20 k-points) on 16 vCPUs (Intel Xeon), summing to 5.1 min.", "Our DFT code, HSE06 single point with band energies (60 atoms, 8 k-points, bands at 1 k-point): 3.9 min on 32 vCPUs (Intel Xeon).", "Our DFT code, r²SCAN DFPT Γ-point phonons, permittivity and Born charges with their ground state (60 atoms, 12 k-points, 144-point k-mesh for the field's response in a reduced basis): 2.1 h on 32 vCPUs (Intel Xeon).", "pydefect, finite-size charge corrections, 10 runs: 2 to 4 s each on 4 vCPUs (AMD EPYC), summing to 29 s.", "Its runs, timed or not, include those on the perfect crystal, and any on an element, but not those behind its hull of competing phases."]}}